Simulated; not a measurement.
{"formula": "Nb3Pt", "space_group": "Pm-3n", "property": "electron–phonon coupling and superconductivity", "method": {"name": "Harmonic phonons and their coupling to the electrons by linear response in PBEsol, with spin–orbit coupling, and then the isotropic Eliashberg equations, with an assumed μ* of 0.13, the conventional value (arXiv:cond-mat/9604124), which we take at the phonons' root mean square energy", "program": "dft", "known_error": "In our tests on 11 heavy superconductors it gave 0.4 to 3.4 times the measured transition temperatures, and typically 0.8 times."}, "notes": ["The mesh of phonons stands for a supercell 15 Å wide. The electrons' smearing of 0.4 eV, with which the phonons were calculated, can hide a weak charge-density wave. For the sums over the Fermi surface, the phonons and their coupling were interpolated onto a much denser mesh.", "Our own script gets the gap at 0 K, which is Δ and not 2Δ, from the isotropic transition by Mitrović's fit, the coherence length from that gap, and the penetration depth from λ and the plasma energy, as means over directions for a crystal without defects.", "It's in PBEsol since we don't run r²SCAN's linear response with spin–orbit coupling."], "caution": "Some of these results are doubtful; see the notes after them.", "values": {"electron_phonon_coupling_lambda": 1.35, "lambda_by_the_element_that_moves": {"Nb": 0.79, "Pt": 0.56}, "three_lowest_branches_share_of_lambda_percent": 33, "most_strongly_coupled_share_of_the_zone_that_gives_half_of_lambda_percent": 45, "superconducting_temperature_K": 15, "superconducting_temperature_at_other_mu_star_K": {"0.10": 17, "0.16": 13}, "superconducting_temperature_anisotropic_K": 16, "superconducting_temperature_by_mcmillans_formula_K": 15, "superconducting_temperature_by_allen_and_dynes_formula_K": 16, "superconducting_gap_meV": 2.7, "gap_spread_percent": 25, "london_penetration_depth_nm": 130, "coherence_length_nm": 5.5, "sommerfeld_coefficient_with_phonon_enhancement_mJ_per_K2_per_mol_of_formula_units": 28, "states_of_both_spins_at_fermi_level_per_eV_per_atom": 1.25, "plasma_energy_eV": 2.3, "root_mean_square_fermi_speed_1e6_m_per_s": 0.17, "coupling_weighted_logarithmic_mean_phonon_energy_meV": 14, "coupling_weighted_root_mean_square_phonon_energy_meV": 16, "lambda_times_mean_square_phonon_energy_meV2": 360, "phonon_energy_below_which_half_of_lambda_lies_meV": 13, "highest_phonon_energy_meV": 36}, "measured": ["Measured: superconducting temperature 10.9 K (A15, annealed at 900 C, order parameter 1.00).", "Measured: superconducting temperature 11.1 K (A15)."], "structure": {"cell": {"a": 5.171}, "sites": [["Nb", "6c", 0.25, 0, 0.5], ["Pt", "2a", 0, 0, 0]], "relaxed_in": "r²SCAN", "starting_structure": "a measured one from the Crystallography Open Database"}, "ground_state": {"method": "r²SCAN", "program": "dft", "energy_above_hull_meV_per_atom": 0, "magnetic_order": "none"}, "notes_on_the_results": {"notes": ["The values aren't for the structure given, but for the one to which it relaxes again in PBEsol without spin–orbit coupling, where its volume is 2.3% smaller.", "The anisotropic transition temperature is from equations that let the gap vary over the Fermi surface, and follow the density of states away from the Fermi level. At a quarter of that temperature, the middle 90% of the states at the Fermi level have gaps of 2.54 to 3.26 meV, a spread of 25% of their mean.", "With an eighth of the points on the mesh for the Fermi surface, λ comes out within 1%, and the transition within 0.1 K. The full mesh's density of states is within 3% of the converged one. The phonons' own mesh wasn't refined. The phonons were calculated directly at none of the wavevectors that would double the primitive cell, so an instability there could be missed.", "Its λ is over 1.3, and one so large is often overstated. In our test, three compounds with one got about two to three times the λ that measurements give."]}, "run_times": {"this_property": ["PBEsol single point, 2 runs (8 atoms): 5 s (5×5×5 k-mesh) and 7 s (686 k-points) on 4 vCPUs (AMD EPYC).", "PBEsol relaxation (8 atoms, 7×7×7 k-mesh, 5 steps): 9 s on 4 vCPUs (AMD EPYC).", "PBEsol+SOC DFPT electron–phonon coupling with its ground state, Boltzmann resistivity and Eliashberg equations (8 atoms, 6×6×6 k-mesh, 3×3×3 q-mesh, 16×16×16 fine k- and q-mesh): 13 min on 60 vCPUs (Intel Xeon).", "Together these used 13 vCPU-hours."]}}